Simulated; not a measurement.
{"formula": "CuCdGe2O6", "space_group": "C2/c", "property": "Bader charges", "method": {"name": "r²SCAN+U (U = 3 eV on Cu), with Bader's analysis of the density", "program": "our DFT code", "known_error": "In our tests on over 100 crystals, our DFT code's and VASP's mean charges of an element differed by 0.01 e in the median, and by about 0.3 e at most, in perchlorates, where our DFT code's match a calculation with all the electrons."}, "notes": ["Sites are numbered by element in the order of the structure's list, and are given only where an element's atoms differ by 0.05 e or more.", "A Bader charge is not an oxidation state: in a salt it's usually smaller, and in an alloy it also counts how the atoms share the space.", "Our own script averages the atoms' charges, and gives any maximum of the density on a bond between two like atoms of a non-metal or metalloid to those atoms.", "The remaining notes are on the crystal's structure and ground state.", "In our tests on ten oxides and oxychlorides of divalent Cu, the gap in r²SCAN with a U missed measured ones by 0.4 eV on average, and was from 1.0 too narrow to 0.4 too wide.", "r²SCAN+U can choose the wrong magnetic order, or give one to a crystal that really has none."], "caution": "The crystal's structure or ground state is in some doubt; see the notes after the results.", "values": {"mean_charges_e": {"Cu": 1.26, "Cd": 1.38, "Ge": 2.49, "O": -1.27}, "charges_of_unlike_sites_e": {"O1": -1.25, "O2": -1.26, "O3": -1.3}, "mean_basin_volumes_Å3": {"Cu": 11.3, "Cd": 14.1, "Ge": 7.9, "O": 14.5}}, "structure": {"cell": {"a": 10.254, "b": 9.488, "c": 5.619, "beta": 110.11}, "sites": [["Cu", "4e", 0, 0.2453, 0.25], ["Cd", "4e", 0, 0.8995, 0.25], ["Ge", "8f", 0.1955, 0.4138, 0.7133], ["O", "8f", 0.1167, 0.2551, 0.5906], ["O", "8f", 0.1232, 0.0931, 0.1661], ["O", "8f", 0.1382, 0.4596, 0.9671]], "relaxed_in": "r²SCAN+U (U = 3 eV on Cu)", "starting_structure": "a calculated one from the Alexandria database"}, "ground_state": {"method": "r²SCAN+U", "program": "our DFT code", "energy_above_hull_meV_per_atom": 37, "magnetic_order": "ferromagnetic", "kind_of_order_is_decided_in_this_method": false}, "notes_on_the_results": {"notes": ["The remaining notes are on the crystal's structure and ground state.", "The magnetic order is undecided, since the lowest states are too close to rank with confidence.", "The gap depends on the order: in r²SCAN+U and on the same k-points, another state, with opposed spins and no net moment, has a gap that is 0.16 eV wider."]}, "run_times": {"this_property": ["Our DFT code, r²SCAN+U single point with Bader charges (20 atoms, 160 k-points, spin-polarised): 73 s on 16 vCPUs (Intel Xeon)."]}}